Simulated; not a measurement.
{"formula": "SrMg5Si3", "space_group": "Cmcm", "property": "optical response and colour of a metal", "method": {"name": "r²SCAN", "program": "dft", "known_error": "In our tests on 21 metals, its reflectance near 633 nm missed the measured one by 4 percentage points in the median, but by 19 to 28 in copper, TiN and AuAl₂, and in an earlier test by 38 in VN."}, "notes": ["The spectrum is that of independent particles, without local fields or spin–orbit coupling. The free electrons' damping isn't calculated, but taken as 0.1 eV. The transitions between bands are smeared by 0.1 eV, and their lifetimes, which would smooth peaks and dips, are left out.", "A reflectance is a flat surface's at normal incidence, and the colour is that of its mirror reflection in daylight. They and ε are means over polarisations. The film is free-standing and has that mean ε, and the sunlight is AM1.5G. The sphere is far smaller than the wavelength, and a value for a range is a mean over photon energy."], "caution": "Some of these results are doubtful; see the notes after them.", "structure": {"cell": {"a": 4.392, "b": 14.542, "c": 12.756}, "sites": [["Sr", "4c", 0, 0.1438, 0.25], ["Mg", "4a", 0, 0, 0], ["Mg", "8f", 0, 0.1943, 0.5648], ["Mg", "8f", 0, 0.4494, 0.1394], ["Si", "4c", 0, 0.9066, 0.25], ["Si", "8f", 0, 0.3765, 0.5541]], "relaxed_in": "r²SCAN", "starting_structure": "a calculated one from the Alexandria database"}, "values": {"unscreened_plasma_energy_of_free_electrons_eV": null, "polarisation_of_plasmon_and_onset": "none, as they are those of the mean ε", "lowest_plasmon_eV": null, "interband_onset_eV": 0.88, "reflectance_percent": {"450 nm": 56, "550 nm": 56, "633 nm": 53, "650 nm": 52}, "permittivity_at_633_nm": {"ε1": 24, "ε2": 22}, "interband_ε2": {"0.5 eV": 0.25, "0.75 eV": 0.8, "1 eV": 1.6, "1.25 eV": 5.0, "1.5 eV": 9.7, "2 eV": 23, "3 eV": 26, "5 eV": 4.8}, "colour_CIELAB": {"L*": 79, "a*": -1, "b*": -1, "C*": 1}, "sunlight_absorbed_by_an_opaque_piece_percent": 50, "daylight_through_a_10_nm_film_percent": 14, "width_of_hyperbolic_range_eV": 0.0, "absorption_of_a_small_sphere_in_water_um2_per_um3": {"400 to 700 nm": 7.5, "700 to 1350 nm": 1.1}, "mean_interband_ε2_from_800_to_2500_nm": 3.4}, "ground_state": {"method": "r²SCAN", "program": "dft", "energy_above_hull_meV_per_atom": 65, "magnetic_order": "none"}, "notes_on_the_results": {"notes": ["In this method it is a semimetal, whose few free carriers depend on how the Fermi level is smeared. Their plasma energy comes out about 0.7 eV (0.7 along a, 0.9 along b and 0.5 along c), which is too rough to count as a value, and the plasmon gets none either.", "Up to 8 eV, the mean ε₂ of the transitions between bands has a local peak of 31 at 2.3 eV. It first reaches 1 at 0.88 eV.", "At 633 nm, depending on the polarisation, it reflects 50% along a, 54% along b and 54% along c, a contrast of 4 points.", "The absorption of a small sphere of it in water has no strong, clear peak between 0.5 and 5 eV, but rises to 86 μm² per μm³ by 5 eV. The sphere's plasmon needs ε₁ near −3.5 and a small ε₂.", "From 2.80 eV to 3.07 eV, ε₁ is negative for one polarisation and positive for another. But to count as hyperbolic it has to be larger in size than ε₂ in both, and no such range is 0.05 eV wide. Within that stretch it comes nearest at 2.91 eV, where ε is 3.8 + 29i along a, 3.2 + 26i along b and −3.7 + 26i along c.", "The remaining notes are on the crystal's structure and ground state.", "The ground state's bands, in r²SCAN, touch or overlap only slightly, and that functional can close a real gap."]}, "run_times": {"this_property": ["r²SCAN single point with independent-particle optics (18 atoms, 180 k-points, 90-point k-mesh for the optics, 197 bands, k·p interpolation between the k-points): 62 s on 16 vCPUs (AMD EPYC)."]}}